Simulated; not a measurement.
{"formula": "Cu3In2GaSe6", "space_group": "C2", "property": "point defect", "of": {"defect": "N on Se's site", "site": ["Se", "4c", 0.2326, 0.1303, -0.0034]}, "method": {"name": "HSE06 supercell at one k-point, with the atoms held where r²SCAN left them after a search in PBEsol, and corrected for its size", "program": "VASP 6.6.1, with our DFT code for the band gap and the permittivities, and pydefect 0.10.1 for the correction"}, "notes": ["Only the nearest neighbours are listed, so longer bonds may be left out.", "A shallow level's depth isn't the hybrid's own, since the model takes its mass and permittivity from the study in r²SCAN.", "The remaining notes are on the crystal's structure and ground state.", "r²SCAN puts Cu's and Ag's filled d levels too high, so such a compound's gap is typically 0.6 to 1.1 eV too narrow, and can close."], "caution": "Some of these results are doubtful; see the notes after them.", "values": {"host_band_gap_eV": 0.95, "stable_charges": [0, -1], "transition_levels": [{"charges": "0/-1", "above_valence_band_eV": 0.04, "below_conduction_band_eV": 0.91, "kind": "shallow acceptor"}]}, "structure": {"cell": {"a": 8.107, "b": 11.491, "c": 12.828, "beta": 108.41}, "sites": [["Cu", "2a", 0, 0, 0], ["Cu", "2b", 0, 0.2508, 0.5], ["Cu", "4c", 0.1661, 0.502, 0.3288], ["Cu", "4c", 0.1717, 0.7517, 0.8412], ["In", "2a", 0, 0.501, 0], ["In", "2b", 0, 0.7516, 0.5], ["In", "4c", 0.1656, 1.0014, 0.3295], ["Ga", "4c", 0.1659, 0.2509, 0.8318], ["Se", "4c", 0.0745, 0.6287, 0.6802], ["Se", "4c", 0.0765, 0.8686, 0.1552], ["Se", "4c", 0.089, 0.3692, 0.1752], ["Se", "4c", 0.0968, 0.1321, 0.6652], ["Se", "4c", 0.2306, 0.3798, 0.4897], ["Se", "4c", 0.2326, 0.1303, -0.0034]], "relaxed_in": "r²SCAN", "starting_structure": "a calculated one from the Materials Project"}, "ground_state": {"method": "r²SCAN", "program": "our DFT code", "energy_above_hull_meV_per_atom": 4, "magnetic_order": "none"}, "notes_on_the_results": {"notes": ["Charges from +1 to −1 were calculated, in a supercell of 72 atoms whose images lie 11.5 Å apart. There, at one mean-value k-point, away from Γ, VASP relaxed ten defect structures with PBEsol, and then, with r²SCAN, the best at each charge that the defect held. A relaxation stops, often at its first step in the second functional, once it is predicted to gain under 4 meV more in the first or 8 meV in the second, and that gain is counted. One that runs out of steps may have up to 50 meV left. The size correction (after Kumagai and Oba) uses a static permittivity of 11.7 to 12.3 by axis, from our DFT code's perturbation theory with r²SCAN. That functional gives this crystal a direct gap of only 0.20 eV, so the permittivity is a rough one, from a coarse k-mesh that avoids the points of high symmetry. Of three sites it is on the one that is lowest at a charge of −1, by 0.04 and 0.16 eV in PBEsol. Its other charges were started only there, and on another site its levels may differ. Of the six sites that Se has, only three were calculated.", "VASP then ran HSE06 on two of the defect's structures and on the perfect cell, with the atoms held. Those are the states that were stable in r²SCAN or might become so, and the hybrid hasn't tested any other charge. The valence-band top is the perfect cell's highest level, moved by r²SCAN's step from its k-point to the true top, and the gap of 1.0 eV is HSE06's by our DFT code.", "As the Fermi level rises through the gap, the defect's charge goes from 0 to −1. (0/−1) is shallow: no deeper state of its hole was found, and a hydrogen-like model with a calculated band mass of 0.46 free-electron masses binds it by roughly 0.043 eV. No positive state was found to be stable in the gap.", "Counting from the valence-band top, the study from r²SCAN's energies, in the same gap, has (0/−1) shallow, about 0.043 eV from the valence-band top by a hydrogen-like model.", "At a charge of −1, it has 1 Ga at 1.91 Å, 2 Cu at 1.96 Å and 1 In at 2.13 Å, where Se had 2 Cu at 2.42 Å, 1 Ga at 2.44 Å and 1 In at 2.62 Å.", "In HSE06 some of the charge is in a band at a charge of 0, so that state is left out.", "These further numbers aren't settled. A state at a charge of 0 isn't counted, since some of the charge is in a band. If it is counted, then by HSE06's own states, at 0 and −1, (0/−1) lies 0.06 eV above the valence-band top. The energy of so spread a hole depends on the cell. At its one k-point, the perfect crystal's highest filled level lies 0.09 eV below the valence-band top, and the hole gains up to 0.08 eV by exchange with itself."], "on_the_method": {"known_error": "Only two deep acceptors' levels were checked, which were 0.06 and 0.13 eV deeper than measured."}}, "run_times": {"this_property": ["Our DFT code, r²SCAN single point (24 atoms, 18 k-points): 31 s on 4 vCPUs (AMD EPYC).", "Our DFT code, HSE06 single point, 2 runs (24 atoms, 30 k-points): 5.0 to 5.2 min each on 32 vCPUs (AMD EPYC).", "Our DFT code, HSE06 single point with band energies (24 atoms, 30 k-points, bands at 5 k-points): 8.4 min on 32 vCPUs (AMD EPYC).", "Our DFT code, r²SCAN single point with band energies (24 atoms, 45 k-points, bands at 4 k-points): 22 s on 16 vCPUs (AMD EPYC).", "Our DFT code, r²SCAN DFPT permittivity and Born charges with their ground state (24 atoms, 18 k-points): 20 min on 16 vCPUs (AMD EPYC).", "Our DFT code, r²SCAN DFPT Γ-point phonons with their ground state (24 atoms, 18 k-points): 3.8 min on 16 vCPUs (AMD EPYC).", "pydefect, finite-size charge corrections, 10 runs: 2 to 4 s each on 4 vCPUs (AMD EPYC), summing to 32 s.", "Its runs, timed or not, include those on the perfect crystal, and the semilocal search for the defect's structures."]}}